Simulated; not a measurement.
{"formula": "Cu5Au4Ga", "space_group": "P-1", "property": "Mössbauer parameters", "of": {"nucleus": "197Au"}, "method": {"name": "r²SCAN", "program": "dft", "known_error": "Those of linear gold(I) were 11 to 38% too small, and those of square-planar gold(III) up to 1.9 mm/s off, most of all where the measured one is near zero."}, "notes": ["Spin–orbit coupling is left out, which can move the gradients at and beside Au. In our tests it moved some heavy elements' by next to nothing, and Bi's in Bi₂Se₃ by over half.", "Where the asymmetry is near 1, the signs and Vzz's axis say little."], "values": {"sites": {"Au1": {"isomer_shift_mm_per_s": null, "quadrupole_splitting_mm_per_s": 0.68, "Vzz_1e21_V_per_m2": 5.81, "asymmetry": 0.83, "Vzz_axis": "at 35° to its shortest bond (to Ga)"}, "Au2": {"isomer_shift_mm_per_s": null, "quadrupole_splitting_mm_per_s": 0.51, "Vzz_1e21_V_per_m2": 4.62, "asymmetry": 0.47, "Vzz_axis": "at 50° to its shortest bond (to Ga)"}}}, "structure": {"cell": {"a": 4.625, "b": 5.384, "c": 6.233, "alpha": 76.44, "beta": 74.42, "gamma": 77.12}, "sites": [["Cu", "1a", 0, 0, 0], ["Cu", "2i", 0.216, 0.2894, 0.6082], ["Cu", "2i", 0.4042, 0.0942, 0.193], ["Au", "2i", 0.1939, 0.8023, 0.6128], ["Au", "2i", 0.3713, 0.6085, 0.2036], ["Ga", "1c", 0, 0.5, 0]], "relaxed_in": "r²SCAN", "starting_structure": "a calculated one from the Alexandria database"}, "ground_state": {"method": "r²SCAN", "program": "dft", "energy_above_hull_meV_per_atom": 21, "magnetic_order": "none"}, "notes_on_the_results": {"notes": ["The parameters are for atoms at rest. Velocities are for the γ ray of 77.3 keV. The splitting has the sign of eQVzz, for the ground level's tabulated quadrupole moment Q of +547 mb (Stone, IAEA, INDC(NDS)-0833, 2021). A site's number counts its element's sites in the structure's order.", "At Au1 the isomer shift comes out as +1.82 mm/s.", "At Au2 the isomer shift comes out as +1.89 mm/s.", "By Löwdin's projections in the DFT code, Au1's d orbitals hold 9.72 electrons, and dxy + dx²−y² − (dxz + dyz)/2 − dz² is +0.01, with z along the axis of Vzz; Au2's d orbitals hold 9.71 electrons, and dxy + dx²−y² − (dxz + dyz)/2 − dz² is +0.01, with z along the axis of Vzz. These counts move charge from anions to cations, so they compare only between sites with like neighbours, and to about 0.03 electron. A positive imbalance makes Vzz more positive, but uneven p orbitals, which aren't counted, often outweigh it.", "The isomer shift is against a source in Pt, from the density at the nucleus by a straight line that is fitted to the measured shifts of 12 sites. It misses those by nearly a fifth of their range, so the shift isn't given as a value."]}, "run_times": {"this_property": ["r²SCAN single point with electric field gradients (10 atoms, 2,772 k-points): 79 s on 16 vCPUs (Intel Xeon).", "r²SCAN single point with electric field gradients on a coarser k-mesh as a check (10 atoms, 1,350 k-points): 83 s on 16 vCPUs (Intel Xeon).", "r²SCAN single point (10 atoms, 648 k-points): 48 s on 16 vCPUs (AMD EPYC).", "Together these used 56 vCPU-minutes."]}}